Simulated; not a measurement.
{"formula": "Rb2FeNpO6", "space_group": "Fm-3m", "property": "Bader charges", "method": {"name": "r²SCAN+U (U = 2.5 eV on Fe and 1 eV on Np), with Bader's analysis of the density", "program": "our DFT code", "known_error": "In our tests on over 100 crystals, our DFT code's and VASP's mean charges of an element differed by 0.01 e in the median, and by about 0.3 e at most, in perchlorates, where our DFT code's match a calculation with all the electrons."}, "notes": ["A Bader charge is not an oxidation state: in a salt it's usually smaller, and in an alloy it also counts how the atoms share the space.", "Our own script averages the atoms' charges, and gives any maximum of the density on a bond between two like atoms of a non-metal or metalloid to those atoms.", "The values leave out spin–orbit coupling.", "The remaining notes are on the crystal's structure and ground state.", "In our tests on oxides, the gap in r²SCAN with a U missed measured ones by 0.5 eV on average, and was about as often too wide as too narrow.", "With spin–orbit coupling a gap in r²SCAN+U is usually too narrow, so it needn't be nearer the real one than the gap without.", "r²SCAN+U can choose the wrong magnetic order, or give one to a crystal that really has none."], "values": {"mean_charges_e": {"Rb": 0.84, "Fe": 1.95, "Np": 2.9, "O": -1.09}, "mean_basin_volumes_Å3": {"Rb": 19.7, "Fe": 8.1, "Np": 13.0, "O": 13.0}}, "structure": {"cell": {"a": 8.213}, "sites": [["Rb", "8c", 0.25, 0.25, 0.25], ["Fe", "4a", 0, 0, 0], ["Np", "4b", 0.5, 0.5, 0.5], ["O", "24e", 0.2524, 0, 0]], "relaxed_in": "r²SCAN+U (U = 2.5 eV on Fe and 1 eV on Np)", "starting_structure": "a calculated one from the Alexandria database"}, "ground_state": {"method": "r²SCAN+U", "program": "our DFT code", "energy_above_hull_meV_per_atom": 129, "magnetic_order": "antiferromagnetic"}, "run_times": {"this_property": ["Our DFT code, r²SCAN+U single point with Bader charges (20 atoms, 216 k-points, spin-polarised): 15 s on 16 vCPUs (AMD EPYC)."]}}